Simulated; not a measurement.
{"formula": "MgNiGe", "space_group": "I4/mmm", "property": "band gap", "method": {"name": "HSE06, without phonons or spin–orbit coupling", "program": "dft", "known_error": "In our tests HSE06 closed several narrow gaps, of up to 0.3 eV, and an optical one of 0.75 eV. A zero can also be false where the real crystal has a lower symmetry."}, "caution": "The crystal's structure or ground state is in some doubt; see the notes after the results.", "values": {"band_gap_eV": 0.0}, "structure": {"cell": {"a": 3.932, "c": 12.072}, "sites": [["Mg", "4e", 0, 0, 0.1532], ["Ni", "4c", 0, 0.5, 0], ["Ge", "4e", 0, 0, 0.382]], "relaxed_in": "r²SCAN", "starting_structure": "a calculated one from the Alexandria database"}, "ground_state": {"method": "r²SCAN", "program": "dft", "energy_above_hull_meV_per_atom": 29, "band_gap_eV": 0.0, "magnetic_order": "ferromagnetic", "kind_of_order_is_decided_in_this_method": false}, "notes_on_the_results": {"notes": ["Neither spin has a gap at the Fermi level in HSE06.", "The remaining notes are on the crystal's structure and ground state.", "The crystal lies 29 meV per atom above another structure of this formula, a measured one (COD 4335168) in space group Pnma.", "The magnetic order is undecided, since the lowest states are too close to rank with confidence. DFT often gives a metal weak moments that the real one lacks, so this one's may not be real."]}, "run_times": {"this_property": ["HSE06 single point with band energies (6 atoms, 147 k-points, bands at 10 k-points, spin-polarised): 78 s on 16 vCPUs (Intel Xeon)."]}}